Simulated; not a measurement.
{"material": "amorphous SiO₂/largely crystalline HfO₂ with an oxide layer of Y, at 3.6×10¹⁴ cations/cm²", "family": "thinner and thicker dipole layers between amorphous silica and largely crystalline hafnia", "design": {"dopant": "Y", "codopant": null, "share": 50, "cations": 4}, "added_cations_1e14_per_cm2": {"Y": 3.63}, "method": "Learned potentials made this structure. NEP89 quenched the two films, and PET-MAD relaxed them, and then, with every mass set to 25 u, melted the middle of the stack at 5000 K, held it at 3200 K for 4.5 ps, cooled it to 1400 K in 9 ps and then to 100 K, and relaxed it. r²SCAN at 500 eV (PAW, Γ point, dipole correction) then relaxed it for up to 12 steps, towards 0.12 eV/Å. Atoms tagged 0 stayed where the potentials put them, and those tagged 2 moved as one body. The undoped stacks' and crystalline oxides' values were calculated beforehand in the DFT code, with the same PAW files. A threshold shift is the vacuum step of a blank, which is the same stack with a layer of HfO₂, less this stack's. The blank's layer has as many cations as this one. What HSE06 adds to the blank is taken from a blank with eight. No cell was tested for whether bonds still join the silica to the hafnia.", "check_against_measurements": "At this dose the method failed its check. With La, Al and Y, mean shifts from the blank were 0.165 V off, where predicting no shift gives 0.166, though the three came out in the measured order. From the stack with no layer, which wasn't the check's zero, they were 0.05 V off. The measured values were interpolated or scaled from other doses, and the other elements and quantities are unchecked at this one. Measured with Y alone, in other stacks: −0.14 V for 0.1 nm of its oxide, and −0.22 V for 0.7 nm (Zheng et al., IEEE Transactions on Electron Devices, 2022).", "limits": "There is no silicon channel, gate metal or fixed charge, and the layer was put at the interface by hand. The potentials have no explicit long-range electrostatics. PET-MAD's energies favour large dipoles more than r²SCAN's do, so it probably exaggerates differences between layers. The slab's free faces can set its gap. The melt's height is fixed by an assumed volume for each oxide, which the added thickness mostly repeats.", "note": "This is one small glass. Its step scatters from glass to glass by 0.6 to 1.2 V, depending on the layer, so only the mean of many is a prediction. A state's shares are as the DFT code divides it among the atoms, and another division would give other shares.", "zero_of_the_shifts": "The blank only adds HfO₂ to HfO₂, which should shift nothing, yet its vacuum step lies 0.21 ± 0.05 V from that of the stack with no layer, for an unknown cause. So the zero of these shifts is unsure by about that much, and those from the blank were mostly more negative than the measured ones. This layer's mean shift is negative from the blank and positive from the stack with no layer, so the calculation doesn't show which way it moves a threshold.", "threshold_shift_of_all_cells_V": {"mean": -0.165, "standard_error": 0.071, "cells": 128, "mean_from_the_stack_with_no_layer": 0.048}, "r2SCAN": {"vacuum_step_hafnia_less_silica_eV": -1.115, "slab_gap_eV": 3.95, "highest_filled_state_shares": {"O": 0.93, "Si": 0.0, "Hf": 0.05, "Y": 0.01}, "lowest_empty_state_shares": {"O": 0.39, "Si": 0.0, "Hf": 0.61, "Y": 0.0}, "threshold_shift_V": 0.196, "largest_force_left_eV_per_angstrom": 0.109, "dopants": {"Y": {"effective_coordination_number": 4.79, "oxygen_bond_angstrom": 2.245, "share_of_its_oxygens_on_Si": 0.5, "share_of_its_oxygens_on_Hf": 0.56}}, "Si_O_Si_bridges": 45, "oxygens_on_one_Si": 6, "O_O_bonds": 0}, "structure_from_the_learned_potentials": {"cell_angstrom": [10.5, 10.5, 28.0], "elements": "O Si O Si O O O O O O Si O Si O O O O Si O Si O O O Si O O Si O O O O Si Si Si O O Si O Si O O O O O O O Si Si Si O Si O Si Si O Si O O O O Si O Si Si O O O O O O Si O O Hf O O Hf Hf Hf Hf O Hf O O Hf O Hf Hf Hf Hf O Hf O O O Hf O O Hf Hf O O O O O O O O O O O Hf Hf O O O O O Hf O Hf Hf O Hf Hf O O O Hf O O O O O O O Hf O O O O O O O Y O Y O Y O O O Y O", "tags": "0111001110100100101001000110011000001110001100011101000001111011111110112112122221121222211112211221122221221212112122212112111222211211111212111111111111", "positions_angstrom": [[3.092, 1.121, 7.703], [1.373, 10.374, 11.361], [5.207, 5.957, 10.092], [6.944, 10.086, 10.998], [2.183, 6.984, 5.912], [3.866, 6.94, 7.952], [2.038, 2.359, 9.532], [0.3, 6.021, 10.672], [4.015, 2.504, 11.286], [9.058, 6.115, 8.621], [4.928, 1.523, 12.228], [5.565, 9.463, 7.544], [1.804, 0.98, 8.668], [0.133, 4.229, 8.772], [3.583, 2.873, 5.889], [0.832, 9.074, 6.55], [10.051, 1.992, 9.987], [8.568, 6.41, 7.11], [1.808, 10.294, 9.791], [7.041, 9.083, 8.106], [3.903, 4.361, 8.186], [2.064, 9.164, 12.163], [1.005, 6.893, 8.223], [4.42, 4.039, 6.672], [9.868, 6.897, 6.221], [4.295, 7.63, 11.95], [6.076, 4.153, 13.447], [9.535, 0.22, 5.542], [8.294, 2.97, 8.171], [1.754, 1.366, 11.954], [5.592, 0.472, 11.189], [8.001, 0.454, 6.075], [0.483, 0.132, 6.277], [3.167, 1.306, 6.098], [6.786, 10.088, 5.337], [8.024, 4.979, 6.488], [1.698, 5.517, 11.32], [6.86, 6.89, 12.117], [8.912, 3.784, 12.299], [7.524, 7.674, 7.352], [7.779, 2.079, 5.896], [0.487, 0.898, 7.724], [6.897, 9.023, 9.725], [10.141, 4.382, 13.116], [7.997, 10.326, 7.604], [5.934, 3.531, 6.878], [3.774, 6.914, 6.308], [9.381, 3.326, 9.345], [2.438, 2.568, 11.059], [4.136, 0.695, 13.314], [7.532, 3.424, 6.82], [4.997, 5.199, 12.73], [3.947, 5.738, 9.059], [5.308, 9.598, 5.947], [4.627, 8.132, 5.596], [0.841, 7.464, 6.699], [4.285, 0.281, 5.53], [7.984, 0.704, 10.457], [7.607, 4.388, 13.045], [10.265, 10.346, 11.537], [9.332, 1.133, 11.168], [4.343, 5.45, 5.844], [0.074, 5.841, 9.072], [5.424, 6.45, 11.654], [8.73, 4.037, 10.678], [2.056, 6.482, 12.561], [1.861, 3.938, 11.769], [2.694, 5.689, 10.066], [9.096, 2.126, 12.446], [1.712, 0.873, 5.465], [2.889, 7.884, 12.71], [5.886, 4.589, 15.028], [3.704, 3.062, 20.656], [6.594, 8.134, 17.121], [2.206, 4.747, 15.209], [8.904, 8.308, 22.611], [0.497, 8.356, 16.447], [10.201, 3.057, 22.239], [2.29, 8.31, 21.138], [4.953, 3.058, 22.241], [6.425, 10.058, 20.849], [6.347, 1.357, 17.495], [4.76, 0.274, 16.657], [8.953, 6.557, 20.653], [9.033, 10.081, 18.449], [8.904, 1.31, 22.611], [10.201, 6.557, 22.239], [10.202, 10.056, 22.24], [7.538, 1.308, 21.135], [1.378, 4.818, 17.154], [2.579, 8.358, 19.09], [3.738, 2.866, 18.615], [6.168, 7.947, 15.209], [8.953, 10.056, 20.654], [3.655, 8.31, 22.614], [6.711, 4.692, 16.971], [0.042, 6.357, 16.868], [3.655, 4.814, 22.615], [2.289, 4.811, 21.139], [3.71, 6.789, 18.541], [4.996, 1.193, 18.967], [0.845, 4.808, 22.661], [3.655, 1.311, 22.614], [8.904, 4.809, 22.612], [1.176, 6.56, 20.85], [2.592, 6.707, 16.891], [8.955, 3.058, 20.653], [6.098, 8.307, 22.659], [10.232, 1.381, 18.653], [6.426, 3.057, 20.85], [0.061, 3.172, 16.569], [4.952, 10.057, 22.24], [1.127, 1.265, 17.086], [7.779, 8.214, 18.966], [6.097, 1.307, 22.662], [7.829, 6.462, 16.941], [1.175, 3.058, 20.852], [1.176, 10.06, 20.851], [7.539, 4.808, 21.136], [7.736, 1.334, 19.006], [2.288, 1.309, 21.139], [9.216, 6.491, 18.475], [10.186, 8.332, 18.348], [7.538, 8.308, 21.136], [3.692, 10.062, 18.445], [2.795, 4.86, 18.886], [5.334, 3.287, 17.524], [3.704, 10.059, 20.656], [4.952, 6.557, 22.239], [6.425, 6.557, 20.849], [3.704, 6.56, 20.655], [7.738, 4.754, 18.885], [7.472, 9.552, 12.402], [0.846, 8.308, 22.663], [2.454, 2.951, 17.167], [2.434, 1.197, 18.942], [9.186, 3.075, 18.432], [4.979, 8.449, 18.275], [10.375, 4.714, 18.726], [0.846, 1.307, 22.663], [5.822, 2.607, 13.075], [6.097, 4.806, 22.661], [9.762, 8.231, 14.986], [2.225, 9.851, 16.934], [3.975, 6.128, 15.202], [10.18, 10.273, 16.766], [7.832, 7.985, 13.731], [5.188, 6.089, 17.244], [3.377, 10.33, 14.999], [7.402, 10.051, 17.133], [3.115, 8.096, 14.311], [1.653, 1.264, 15.105], [1.003, 3.209, 14.278], [7.766, 2.905, 16.905]]}, "structure_after_r2SCAN": {"cell_angstrom": [10.5, 10.5, 28.0], "elements": "O Si O Si O O O O O O Si O Si O O O O Si O Si O O O Si O O Si O O O O Si Si Si O O Si O Si O O O O O O O Si Si Si O Si O Si Si O Si O O O O Si O Si Si O O O O O O Si O O Hf O O Hf Hf Hf Hf O Hf O O Hf O Hf Hf Hf Hf O Hf O O O Hf O O Hf Hf O O O O O O O O O O O Hf Hf O O O O O Hf O Hf Hf O Hf Hf O O O Hf O O O O O O O Hf O O O O O O O Y O Y O Y O O O Y O", "tags": "0111001110100100101001000110011000001110001100011101000001111011111110112112122221121222211112211221122221221212112122212112111222211211111212111111111111", "positions_angstrom": [[3.092, 1.121, 7.703], [1.398, 10.317, 11.335], [5.302, 5.88, 9.919], [6.953, 9.961, 11.05], [2.183, 6.984, 5.912], [3.866, 6.94, 7.952], [1.966, 2.364, 9.502], [0.323, 6.001, 10.659], [4.054, 2.344, 11.093], [9.058, 6.115, 8.621], [4.959, 1.424, 12.113], [5.565, 9.463, 7.544], [1.804, 0.98, 8.668], [0.12, 4.214, 8.788], [3.583, 2.873, 5.889], [0.832, 9.074, 6.55], [9.993, 1.939, 9.966], [8.568, 6.41, 7.11], [1.837, 10.274, 9.77], [7.041, 9.083, 8.106], [3.903, 4.361, 8.186], [2.178, 9.126, 12.127], [1.005, 6.893, 8.223], [4.42, 4.039, 6.672], [9.868, 6.897, 6.221], [4.366, 7.536, 11.697], [6.087, 4.004, 13.191], [9.535, 0.22, 5.542], [8.294, 2.97, 8.171], [1.779, 1.322, 11.919], [5.499, 0.175, 11.236], [8.001, 0.454, 6.075], [0.483, 0.132, 6.277], [3.167, 1.306, 6.098], [6.786, 10.088, 5.337], [8.024, 4.979, 6.488], [1.695, 5.428, 11.301], [6.993, 6.739, 11.833], [8.937, 3.829, 12.26], [7.524, 7.674, 7.352], [7.779, 2.079, 5.896], [0.487, 0.898, 7.724], [6.969, 8.993, 9.715], [10.21, 4.454, 12.948], [7.997, 10.326, 7.604], [5.934, 3.531, 6.878], [3.774, 6.914, 6.308], [9.366, 3.301, 9.342], [2.481, 2.505, 10.995], [4.157, 0.933, 13.384], [7.532, 3.424, 6.82], [5.061, 5.089, 12.466], [3.947, 5.738, 9.059], [5.308, 9.598, 5.947], [4.627, 8.132, 5.596], [0.841, 7.464, 6.699], [4.285, 0.281, 5.53], [7.902, 0.719, 10.635], [7.656, 4.374, 13.105], [10.29, 10.314, 11.516], [9.33, 1.104, 11.192], [4.343, 5.45, 5.844], [0.072, 5.833, 9.061], [5.526, 6.365, 11.459], [8.67, 3.998, 10.656], [2.157, 6.369, 12.533], [1.921, 3.856, 11.713], [2.72, 5.669, 10.078], [9.254, 2.155, 12.468], [1.712, 0.873, 5.465], [3.02, 7.768, 12.55], [5.573, 4.163, 14.719], [3.345, 2.54, 20.251], [6.303, 7.616, 16.766], [1.979, 4.254, 14.905], [8.545, 7.786, 22.206], [0.423, 7.824, 16.232], [9.842, 2.535, 21.834], [1.931, 7.787, 20.733], [4.594, 2.535, 21.836], [6.066, 9.535, 20.444], [6.044, 0.87, 17.108], [4.478, -0.206, 16.306], [8.594, 6.034, 20.248], [8.723, 9.556, 18.069], [8.545, 0.788, 22.206], [9.842, 6.034, 21.834], [9.843, 9.534, 21.835], [7.179, 0.785, 20.73], [1.042, 4.277, 16.789], [2.219, 7.861, 18.669], [3.412, 2.349, 18.218], [6.238, 7.538, 14.841], [8.594, 9.534, 20.249], [3.296, 7.788, 22.209], [6.391, 4.205, 16.641], [-0.218, 5.844, 16.562], [3.296, 4.292, 22.21], [1.93, 4.288, 20.734], [3.375, 6.319, 18.129], [4.678, 0.699, 18.591], [0.486, 4.285, 22.256], [3.296, 0.788, 22.208], [8.546, 4.287, 22.207], [0.817, 6.037, 20.445], [2.274, 6.355, 16.454], [8.596, 2.536, 20.248], [5.739, 7.784, 22.254], [9.895, 0.886, 18.264], [6.067, 2.535, 20.445], [-0.245, 2.691, 16.19], [4.593, 9.534, 21.835], [0.783, 0.751, 16.712], [7.455, 7.696, 18.571], [5.738, 0.785, 22.257], [7.553, 5.933, 16.592], [0.816, 2.536, 20.447], [0.817, 9.537, 20.446], [7.18, 4.285, 20.73], [7.408, 0.842, 18.618], [1.929, 0.787, 20.734], [8.92, 5.981, 18.114], [9.88, 7.805, 18.048], [7.179, 7.786, 20.731], [3.399, 9.574, 18.06], [2.46, 4.363, 18.441], [5.022, 2.81, 17.182], [3.345, 9.536, 20.25], [4.593, 6.034, 21.834], [6.066, 6.035, 20.444], [3.345, 6.038, 20.25], [7.39, 4.229, 18.526], [7.529, 9.379, 12.403], [0.488, 7.786, 22.258], [2.157, 2.393, 16.749], [2.094, 0.684, 18.555], [8.842, 2.564, 18.06], [4.646, 7.957, 17.893], [10.044, 4.175, 18.378], [0.488, 0.785, 22.258], [6.078, 2.513, 12.583], [5.738, 4.284, 22.256], [9.964, 7.741, 14.595], [1.984, 9.414, 16.523], [3.636, 5.662, 14.805], [9.926, 9.706, 16.449], [7.976, 7.659, 13.539], [4.874, 5.649, 16.839], [3.12, 10.1, 14.63], [7.105, 9.559, 16.781], [3.308, 7.894, 14.124], [1.258, 0.776, 14.72], [0.768, 2.744, 13.924], [7.445, 2.425, 16.506]]}, "run_times": ["melt and quench of 2 cells with the learned potential PET-MAD, 64 runs (154 atoms): 2,004 to 4,438 s each on 4 vCPUs (AMD EPYC, Intel Xeon).", "r²SCAN relaxation, 128 runs (154 atoms): 98 to 738 s each on 16 vCPUs (AMD EPYC, Intel Xeon).", "HSE06 single point, 4 runs (154 atoms): 364 to 607 s each on 16 vCPUs (AMD EPYC)."]}